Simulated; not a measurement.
{"material": "amorphous SiO₂/largely crystalline HfO₂ with an oxide layer of 75% Pm and 25% Lu", "family": "dipole layers between amorphous silica and largely crystalline hafnia", "design": {"dopant": "Pm", "codopant": "Lu", "share": 25}, "added_cations_1e14_per_cm2": {"Lu": 1.81, "Pm": 5.44}, "method": "Learned potentials made this structure. NEP89 quenched the two films, and PET-MAD relaxed them, and then, with every mass set to 25 u, melted the middle of the stack at 5000 K, held it at 3200 K for 4.5 ps, cooled it to 1400 K in 9 ps and then to 100 K, and relaxed it. r²SCAN in our DFT code at 500 eV (PAW, Γ point, dipole correction) then relaxed it for up to 12 steps, towards 0.12 eV/Å. Atoms tagged 0 stayed where the potentials put them, and those tagged 2 moved as one body. The undoped stacks' and crystalline oxides' values were calculated beforehand in our DFT code, with the same PAW files. A threshold shift is the vacuum step of a blank, which is the same stack with a layer of HfO₂, less this stack's. The learned potential is poor for open 4f shells, so it melted La in place of Pm, and only the DFT relaxation tells the two apart. There Pm is trivalent, with its 4f electrons held in the core, so their levels are left out of the gap.", "check_against_measurements": "This method missed its check: for six elements, differences between mean shifts were 0.32 V off, where 0.25 was allowed and predicting no change gives 0.44. That supports a large change's direction, and not its size. The other quantities are unchecked. No measured shift was compared for Lu. No measured shift was compared for Pm.", "limits": "There is no silicon channel, gate metal or fixed charge, and the layer was put at the interface by hand. The potentials have no explicit long-range electrostatics. PET-MAD's energies favour large dipoles more than r²SCAN's do, so it probably exaggerates differences between layers. The slab's free faces can set its gap. The melt's height is fixed by an assumed volume for each oxide, which the added thickness mostly repeats.", "note": "This is one small glass. Its step scatters from glass to glass by 0.6 to 1.2 V, depending on the layer, so only the mean of many is a prediction. A state's shares are as our DFT code divides it among the atoms, and another division would give other shares.", "caution": "Some of these results are doubtful; see the notes after them.", "zero_of_the_shifts": "The blank only adds HfO₂ to HfO₂, which should shift nothing, yet its vacuum step lies 0.26 ± 0.05 V from that of the stack with no layer, for an unknown cause. So the zero of these shifts is unsure by about that much, and those from the blank were mostly more negative than the measured ones.", "threshold_shift_of_all_cells_V": {"mean": -0.465, "standard_error": 0.071, "cells": 128, "mean_from_the_stack_with_no_layer": -0.201}, "r2SCAN": {"vacuum_step_hafnia_less_silica_eV": -1.27, "slab_gap_eV": 3.94, "highest_filled_state_shares": {"Si": 0.01, "O": 0.88, "Hf": 0.01, "Pm": 0.01, "Lu": 0.08}, "lowest_empty_state_shares": {"Si": 0.0, "O": 0.41, "Hf": 0.57, "Pm": 0.02, "Lu": 0.0}, "threshold_shift_V": 0.309, "largest_force_left_eV_per_angstrom": 0.119, "dopants": {"Lu": {"effective_coordination_number": 4.63, "oxygen_bond_angstrom": 2.176, "share_of_its_oxygens_on_Si": 0.5, "share_of_its_oxygens_on_Hf": 0.38}, "Pm": {"effective_coordination_number": 5.91, "oxygen_bond_angstrom": 2.4, "share_of_its_oxygens_on_Si": 0.41, "share_of_its_oxygens_on_Hf": 0.59}}, "Si_O_Si_bridges": 41, "oxygens_on_one_Si": 14, "O_O_bonds": 0}, "structure_from_the_learned_potentials": {"cell_angstrom": [10.5, 10.5, 29.0], "elements": "Si O Si O O Si Si O Si O O O O Si O Si O O O O Si O Si O O Si Si Si O O O O Si O O Si O O O Si O O O Si O Si O O O O O O O Si Si O O O O O O O Si Si Si O Si O O Si O O Hf Hf Hf Hf Hf O O O Hf Hf O Hf Hf O O O O O O Hf O O O O O O Hf Hf O Hf O O O O O O Hf O O O Hf O Hf O Hf Hf O O O O O Hf O Hf O O O O O Hf Hf O Hf Hf O O O O O O O O O O Pm O O Pm Lu O O O O Pm O Lu Pm O O O Pm Pm", "tags": "11110010100100000000010111100001010100101010001010110011000111111111001122212222211122112112121211111212111212122212112122121212122112212111212211111111111111111111", "positions_angstrom": [[7.099, 4.775, 9.009], [4.235, 1.578, 16.22], [0.388, 0.289, 13.292], [0.497, 1.736, 13.949], [0.617, 8.298, 5.646], [5.634, 7.336, 8.326], [5.735, 4.166, 11.415], [6.863, 6.361, 8.776], [9.925, 7.382, 10.909], [8.092, 10.269, 7.722], [0.619, 5.64, 5.782], [4.825, 7.998, 9.581], [3.835, 1.949, 5.156], [0.667, 4.243, 6.612], [4.625, 6.351, 7.5], [8.202, 0.136, 6.128], [4.425, 3.103, 7.397], [7.179, 9.641, 5.316], [0.771, 4.534, 8.21], [8.822, 2.155, 8.356], [4.677, 1.736, 8.235], [5.729, 4.325, 9.785], [8.435, 2.931, 6.989], [2.419, 9.342, 9.684], [6.408, 5.515, 12.184], [2.118, 6.558, 11.781], [5.16, 1.188, 14.95], [1.352, 7.004, 6.242], [7.817, 1.752, 6.005], [5.42, 7.312, 5.154], [9.778, 3.491, 6.29], [10.258, 8.756, 10.075], [3.579, 0.453, 5.798], [6.88, 2.965, 11.716], [2.006, 3.444, 6.179], [3.747, 8.817, 10.501], [9.753, 10.49, 5.647], [1.272, 7.04, 7.875], [4.49, 10.009, 11.305], [5.799, 8.831, 5.72], [4.374, 3.734, 12.062], [2.869, 7.014, 5.693], [0.421, 0.658, 10.001], [7.788, 0.97, 8.771], [6.238, 1.427, 8.559], [0.658, 9.84, 6.144], [8.242, 4.469, 10.137], [2.009, 0.063, 5.589], [10.076, 6.259, 9.753], [0.725, 9.852, 7.753], [8.131, 0.502, 10.281], [5.598, 10.072, 14.886], [3.978, 0.544, 7.377], [3.627, 3.347, 6.001], [7.33, 6.819, 12.723], [3.162, 7.835, 11.674], [5.976, 8.555, 7.313], [4.214, 4.76, 5.402], [7.401, 4.099, 7.512], [2.559, 5.782, 13.079], [0.603, 7.175, 12.001], [3.907, 1.832, 9.634], [8.428, 3.606, 11.545], [0.978, 5.912, 9.036], [9.602, 0.955, 10.901], [9.585, 2.531, 11.143], [0.875, 9.707, 9.352], [8.732, 4.18, 12.987], [4.566, 9.791, 5.238], [4.319, 6.324, 5.898], [9.542, 0.173, 12.32], [2.075, 5.867, 10.256], [6.891, 4.376, 22.314], [9.478, 2.623, 23.413], [4.228, 9.625, 23.405], [2.773, 4.084, 18.609], [9.481, 9.623, 23.41], [8.332, 0.876, 23.838], [5.482, 6.124, 21.829], [2.76, 6.125, 22.025], [1.644, 4.376, 22.316], [5.729, 6.224, 19.582], [3.9, 2.361, 18.77], [0.091, 2.524, 19.65], [9.478, 6.122, 23.412], [5.522, 4.379, 23.789], [9.26, 7.92, 19.843], [1.43, 4.292, 20.057], [0.272, 7.878, 23.779], [5.322, 5.386, 15.17], [6.812, 2.725, 18.099], [1.645, 7.876, 22.309], [0.794, 7.512, 16.052], [8.33, 4.376, 23.84], [1.359, 7.726, 20.046], [0.271, 4.371, 23.786], [8.443, 4.426, 16.093], [1.241, 0.881, 20.173], [10.166, 9.273, 16.193], [2.914, 0.932, 17.556], [3.734, 10.066, 18.72], [6.894, 7.871, 22.31], [2.265, 10.142, 16.178], [2.758, 2.628, 22.029], [6.371, 0.915, 20.085], [4.355, 4.686, 19.644], [6.848, 5.944, 17.953], [0.233, 2.618, 21.83], [5.574, 2.798, 19.716], [8.012, 6.122, 22.018], [6.602, 7.917, 20.271], [5.479, 2.634, 21.829], [6.895, 0.876, 22.311], [2.757, 9.627, 22.017], [10.403, 9.562, 19.817], [5.521, 0.877, 23.778], [7.919, 0.97, 18.074], [5.539, 9.487, 19.487], [8.332, 7.869, 23.838], [9.402, 4.394, 19.918], [8.007, 2.628, 22.024], [3.081, 7.88, 23.836], [9.196, 0.707, 19.609], [4.228, 2.627, 23.415], [0.582, 9.486, 17.996], [1.642, 0.876, 22.311], [9.848, 5.799, 17.843], [3.081, 0.874, 23.836], [2.773, 5.481, 17.28], [0.23, 9.627, 21.825], [5.522, 7.876, 23.782], [9.787, 6.156, 15.844], [8.169, 4.401, 18.264], [3.081, 4.379, 23.846], [4.23, 6.126, 23.414], [10.306, 6.296, 19.798], [5.48, 9.622, 21.822], [6.723, 9.852, 17.963], [9.353, 2.685, 18.026], [6.822, 4.405, 20.136], [0.237, 6.121, 21.832], [1.48, 2.503, 17.876], [0.272, 0.871, 23.784], [8.004, 9.623, 22.028], [6.408, 8.133, 12.956], [0.708, 4.849, 15.336], [3.049, 1.903, 11.625], [4.265, 1.104, 13.542], [1.751, 0.022, 12.462], [2.549, 7.971, 17.692], [6.998, 4.243, 14.447], [8.479, 7.285, 11.625], [3.758, 7.641, 15.556], [7.887, 6.394, 14.206], [8.689, 7.975, 16.173], [6.381, 10.362, 12.564], [9.065, 0.494, 16.509], [3.172, 5.644, 15.099], [3.064, 9.362, 14.141], [6.438, 2.139, 14.693], [4.728, 7.656, 18.589], [0.268, 9.563, 14.318], [6.222, 7.482, 15.95], [10.334, 2.815, 15.796]]}, "structure_after_r2SCAN": {"cell_angstrom": [10.5, 10.5, 29.0], "elements": "Si O Si O O Si Si O Si O O O O Si O Si O O O O Si O Si O O Si Si Si O O O O Si O O Si O O O Si O O O Si O Si O O O O O O O Si Si O O O O O O O Si Si Si O Si O O Si O O Hf Hf Hf Hf Hf O O O Hf Hf O Hf Hf O O O O O O Hf O O O O O O Hf Hf O Hf O O O O O O Hf O O O Hf O Hf O Hf Hf O O O O O Hf O Hf O O O O O Hf Hf O Hf Hf O O O O O O O O O O Pm O O Pm Lu O O O O Pm O Lu Pm O O O Pm Pm", "tags": "11110010100100000000010111100001010100101010001010110011000111111111001122212222211122112112121211111212111212122212112122121212122112212111212211111111111111111111", "positions_angstrom": [[7.128, 4.789, 8.978], [4.333, 1.757, 16.005], [0.77, 0.391, 12.999], [0.984, 1.877, 13.561], [0.617, 8.298, 5.646], [5.634, 7.336, 8.326], [5.896, 4.223, 11.401], [6.863, 6.361, 8.776], [10.029, 7.441, 10.879], [8.092, 10.269, 7.722], [0.619, 5.64, 5.782], [4.865, 7.961, 9.594], [3.835, 1.949, 5.156], [0.667, 4.243, 6.612], [4.625, 6.351, 7.5], [8.202, 0.136, 6.128], [4.425, 3.103, 7.397], [7.179, 9.641, 5.316], [0.771, 4.534, 8.21], [8.822, 2.155, 8.356], [4.677, 1.736, 8.235], [5.796, 4.283, 9.777], [8.435, 2.931, 6.989], [2.577, 9.379, 9.589], [6.571, 5.627, 12.027], [2.166, 6.518, 11.672], [5.239, 1.244, 14.783], [1.352, 7.004, 6.242], [7.817, 1.752, 6.005], [5.42, 7.312, 5.154], [9.778, 3.491, 6.29], [10.459, 8.806, 10.111], [3.579, 0.453, 5.798], [7.084, 3.07, 11.72], [2.006, 3.444, 6.179], [3.829, 8.828, 10.494], [9.753, 10.49, 5.647], [1.272, 7.04, 7.875], [4.688, 9.875, 11.372], [5.799, 8.831, 5.72], [4.616, 3.782, 12.187], [2.869, 7.014, 5.693], [0.513, 0.727, 9.864], [7.788, 0.97, 8.771], [6.238, 1.427, 8.559], [0.658, 9.84, 6.144], [8.341, 4.514, 10.019], [2.009, 0.063, 5.589], [10.099, 6.313, 9.73], [0.725, 9.852, 7.753], [8.2, 0.522, 10.283], [5.678, 10.119, 14.682], [3.978, 0.544, 7.377], [3.627, 3.347, 6.001], [7.469, 6.905, 12.619], [3.162, 7.842, 11.637], [5.976, 8.555, 7.313], [4.214, 4.76, 5.402], [7.401, 4.099, 7.512], [2.672, 5.545, 12.779], [0.659, 7.108, 11.996], [3.94, 1.842, 9.66], [8.623, 3.685, 11.408], [0.975, 5.918, 9.002], [9.719, 1.005, 10.786], [9.716, 2.582, 10.968], [1.024, 9.76, 9.328], [9.035, 4.267, 12.81], [4.566, 9.791, 5.238], [4.319, 6.324, 5.898], [9.8, 0.272, 12.229], [2.122, 5.878, 10.15], [7.259, 4.426, 21.712], [9.846, 2.672, 22.81], [4.596, 9.675, 22.803], [3.078, 4.08, 18.043], [9.848, 9.672, 22.808], [8.699, 0.926, 23.236], [5.85, 6.173, 21.227], [3.128, 6.175, 21.423], [2.012, 4.426, 21.714], [6.051, 6.262, 18.956], [4.073, 2.288, 18.48], [0.384, 2.574, 19.086], [9.845, 6.171, 22.81], [5.89, 4.428, 23.187], [9.672, 7.983, 19.138], [1.795, 4.394, 19.494], [0.64, 7.928, 23.176], [5.659, 5.392, 14.911], [7.063, 2.751, 17.523], [2.013, 7.926, 21.706], [0.968, 7.564, 15.833], [8.698, 4.426, 23.238], [1.739, 7.793, 19.419], [0.639, 4.421, 23.184], [8.76, 4.348, 15.661], [1.665, 0.948, 19.54], [10.409, 9.317, 15.793], [3.002, 0.825, 17.357], [4.006, 9.979, 18.402], [7.261, 7.92, 21.708], [2.946, 10.042, 15.832], [3.125, 2.678, 21.426], [6.749, 0.948, 19.492], [4.722, 4.69, 18.982], [7.213, 5.996, 17.386], [0.601, 2.668, 21.228], [5.847, 2.82, 19.13], [8.38, 6.171, 21.416], [6.934, 7.94, 19.671], [5.847, 2.684, 21.227], [7.263, 0.925, 21.708], [3.125, 9.676, 21.415], [10.796, 9.607, 19.229], [5.888, 0.927, 23.175], [8.2, 1.019, 17.556], [5.885, 9.523, 18.921], [8.699, 7.918, 23.236], [9.772, 4.424, 19.418], [8.375, 2.677, 21.422], [3.449, 7.929, 23.233], [9.558, 0.724, 19.063], [4.596, 2.677, 22.813], [1.084, 9.847, 17.437], [2.01, 0.925, 21.709], [10.041, 5.795, 17.349], [3.449, 0.924, 23.234], [3.04, 5.564, 16.815], [0.598, 9.676, 21.223], [5.89, 7.926, 23.179], [9.974, 6.199, 15.365], [8.468, 4.424, 17.794], [3.448, 4.429, 23.244], [4.598, 6.176, 22.812], [10.716, 6.327, 19.181], [5.848, 9.671, 21.22], [7.028, 9.896, 17.374], [9.611, 2.709, 17.53], [7.158, 4.441, 19.555], [0.605, 6.171, 21.229], [1.692, 2.601, 17.333], [0.639, 0.92, 23.182], [8.372, 9.673, 21.426], [6.579, 8.192, 13.028], [0.918, 4.927, 14.932], [3.137, 2.142, 11.664], [4.388, 1.168, 13.348], [2.047, 0.092, 12.076], [2.933, 8.042, 17.1], [7.211, 4.166, 14.183], [8.56, 7.463, 11.528], [4.016, 7.602, 15.015], [8.12, 6.372, 14.009], [8.9, 8.1, 15.68], [6.521, 10.449, 12.551], [9.362, 0.58, 15.994], [3.562, 5.59, 14.697], [3.41, 9.411, 13.74], [6.607, 2.049, 14.437], [5.147, 7.684, 17.854], [0.781, 9.676, 14.055], [6.464, 7.565, 15.592], [10.639, 2.932, 15.374]]}, "notes_on_the_results": {"known_limit": "Where our DFT code holds a lanthanide's 4f shell in the core, it uses pslibrary's PAW files with an added f projector. That projector was set by agreement with VASP, so a repeat in VASP isn't wholly independent. "}, "run_times": ["melt and quench of 2 cells with the learned potential PET-MAD, 64 runs (164 atoms): 3,929 to 6,379 s each on 4 vCPUs (AMD EPYC).", "r²SCAN relaxation in our DFT code, 128 runs (164 atoms): 197 to 1,053 s each on 16 vCPUs (AMD EPYC, Intel Xeon).", "HSE06 single point in our DFT code, 4 runs (164 atoms): 778 to 956 s each on 16 vCPUs (AMD EPYC, Intel Xeon)."]}